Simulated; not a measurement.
{"formula": "Ti2VPt", "space_group": "Ama2", "property": "a calculation that gave no result", "of": {"calculation": "magnetocrystalline anisotropy", "settings": {"functional": "r2SCAN", "self-consistent": false}}, "method": {"name": "magnetocrystalline anisotropy, for the crystal as relaxed in r²SCAN", "program": "dft"}, "notes": ["The remaining notes are on the crystal's structure and ground state.", "r²SCAN can give a metal moments that are too large, or that the real one lacks, and can choose the wrong order."], "structure": {"cell": {"a": 4.947, "b": 7.007, "c": 7.002}, "sites": [["Ti", "4a", 0, 0, 0], ["Ti", "4b", 0.25, 0.1248, 0.3802], ["V", "4b", 0.25, 0.3774, 0.129], ["Pt", "4b", 0.25, 0.252, 0.752]], "relaxed_in": "r²SCAN", "starting_structure": "a calculated one from the Open Quantum Materials Database"}, "ground_state": {"method": "r²SCAN", "program": "dft", "energy_above_hull_meV_per_atom": 0, "magnetic_order": "antiferromagnetic"}, "notes_on_the_results": {"notes": ["The anisotropy is not settled, since the spins' response to spin–orbit coupling comes out unstable. An unstable response may be the method's fault, or the calculated collinear order may be no minimum."]}, "run_times": {"this_calculation": ["r²SCAN single point with force-theorem magnetic anisotropy, stopped by an error, 3 runs (16 atoms, 250 k-points, spin-polarised): 2.2 to 3.7 min each on 16 vCPUs (AMD EPYC), summing to 8.1 min."]}}